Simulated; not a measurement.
{"formula": "CsP4N7", "space_group": "Pnma", "property": "lattice thermal conductivity", "of": {"temperature_K": 300}, "method": {"name": "the phonons' Boltzmann equation with three-phonon, four-phonon and isotope scattering, and wave-like tunnelling between branches, on forces from r²SCAN", "program": "The DFT code, phono3py 4.13 and FourPhonon 1.3, with our own scripts for the force constants", "known_error": "Our test against measurement left out runs that failed such a check."}, "notes": ["The crystal is taken as perfectly ordered, and any mixing of its elements on one kind of site, as in a solid solution, would usually lower the conductivity, and greatly if their masses differ widely.", "An element's sites are numbered in the order in which the structure lists them.", "Wavevectors q are in the reciprocal axes of the conventional cell.", "The remaining notes are on the crystal's structure and ground state.", "The gap in r²SCAN is typically 20 to 30% too narrow, by our tests."], "caution": "Some of these results are doubtful; see the notes after them.", "structure": {"cell": {"a": 10.002, "b": 12.46, "c": 4.727}, "sites": [["Cs", "4c", 0.1441, 0.25, 0.222], ["P", "8d", 0.0886, 0.6292, 0.2169], ["P", "8d", 0.1573, 0.5005, 0.7252], ["N", "4c", 0.379, 0.25, 0.7951], ["N", "8d", 0.0577, 0.0959, 0.6805], ["N", "8d", 0.1169, 0.6049, 0.8908], ["N", "8d", 0.2019, 0.5456, 0.3914]], "relaxed_in": "r²SCAN", "starting_structure": "a calculated one from the Materials Project"}, "values": {"conductivity_W_per_m_K": null}, "ground_state": {"method": "r²SCAN", "program": "dft", "energy_above_hull_meV_per_atom": 0, "magnetic_order": "none"}, "notes_on_the_results": {"notes": ["The conductivity isn't settled, since the mesh of phonons is too coarse for it.", "The solution itself came to 14.6 W/(m K), as a mean over directions. That and the figures below may be far off, and count as no values. The force constants were fitted to the forces in 36 randomly displaced supercells, with Born charges found by perturbation theory with r²SCAN.", "By direction, the solution came to 11.5 W/(m K) along a, 14.1 along b and 18.2 along c.", "The heat capacity is 1.94 MJ/(m³ K). In displacements as large as classical thermal motion's, the cubic forces are 12% of the harmonic ones. The strongest bonds set that figure, which says little of a loosely held atom. Over all the modes, most of which carry little heat, the phonons' widths are on average 0.6% of their frequencies. Four-phonon collisions make 4% of the scattering of those that carry the heat.", "Half of the heat is carried by phonons below 61 cm⁻¹, and nine tenths below 314, in a spectrum that reaches 1366 and whose widest gap runs from 982 to 1179. Half is carried by free paths of over 180 nm, in modes that hold 0.36% of the heat capacity. Half is carried by phonons that are faster than 3.8 km/s, and half by those that live longer than 43 ps. These medians follow whichever modes still carry the heat, so more scattering can raise them.", "By frequency, in steps of 50 cm⁻¹ from zero, the shares of the heat are 27, 38, 6, 5, 6, 5, 4 and 2%, with 5% above 400. By branch, counted from the lowest at each wavevector, the first 6 carry 29, 26, 8, 0, 0 and 0%, and the other 138 together 36%.", "These are the 8 modes with the largest shares of the heat on this mesh of 81 wavevectors, each with its number of equivalent wavevectors, its frequency, speed and lifetime, and their joint share: branch 1 at q = (0, 0, 1/9), ×2, 39 cm⁻¹, 4.7 km/s, 220 ps, 8.2%; branch 2 at q = (0, 0, 1/9), ×2, 40 cm⁻¹, 4.9 km/s, 160 ps, 6.5%; branch 2 at q = (0, 1/3, 0), ×2, 46 cm⁻¹, 4.7 km/s, 130 ps, 6.4%; branch 1 at q = (0, 1/3, 0), ×2, 44 cm⁻¹, 4.6 km/s, 120 ps, 6.0%; branch 1 at q = (1/3, 0, 0), ×2, 52 cm⁻¹, 4.1 km/s, 110 ps, 5.2%; branch 3 at q = (0, 0, 1/9), ×2, 62 cm⁻¹, 5.9 km/s, 76 ps, 4.6%; branch 2 at q = (1/3, 0, 0), ×2, 56 cm⁻¹, 4.5 km/s, 65 ps, 3.8%; branch 1 at q = (0, 1/3, 1/9), ×4, 55 cm⁻¹, 3.5 km/s, 77 ps, 3.6%. The modes nearest Γ also stand for the longer waves that the mesh misses, so their shares, and those of the lowest frequencies, depend on the mesh.", "It would be 4% higher without four-phonon scattering, 1% higher with one isotope of each element, and the same by relaxation times, which treat every collision as resisting the flow. Tunnelling between modes gives 4% of it, or 0.52 W/(m K), which is left out of the shares of the heat above. Our own correction for the longest sound waves, which phono3py's mesh samples poorly, gives 20% of the conductivity. In grains of 100 nm, whose walls scatter every phonon, it is 6.80 W/(m K), or 47% as much. That includes 0.52 W/(m K) of tunnelling, which was calculated again with the walls' scattering added to the modes' widths. Of the heat in those grains, tunnelling aside, half is carried below 187 cm⁻¹ and nine tenths below 408, and the lowest three branches carry 27%. With tunnelling, the conductivity within such a grain is 5.97 W/(m K) along a, 6.05 along b and 8.39 along c. Tunnelling isn't calculated again for the mean values without four-phonon scattering and with one isotope of each element, but is held at 0.52 W/(m K).", "By the fitted force constants, the lowest optical mode at Γ is 77 cm⁻¹, with 92% of its kinetic energy on Cs; and the lowest mode of the waves that double the cell, at q = (0, 1/2, 0), is 63 cm⁻¹, moving the atoms mostly along c, with 61% of its kinetic energy on Cs, 22% on P (11% on P2 and 11% on P1) and 17% on N. A mode can be low because its atoms are heavy, so these shares needn't show which atom is held most loosely.", "A separate calculation of its harmonic spectrum, by frozen waves, found no imaginary mode at its own wavevectors.", "The remaining notes are on the crystal's structure and ground state.", "Learned potentials relaxed some other structures of this formula and put them higher, and DFT didn't calculate them, so one may still be lower."]}, "run_times": {"this_property": ["Drawing of randomly displaced supercells: 4 s on 4 vCPUs (AMD EPYC).", "r²SCAN single point, 40 runs: from 9 s (144 atoms, 2 k-points) to 42 s (240 atoms, 4 k-points) on 16 vCPUs, summing to 13 min.", "r²SCAN DFPT permittivity and Born charges with their ground state (48 atoms, 16 k-points, further k-points of its own for the field's response): 36 s on 16 vCPUs (AMD EPYC).", "phono3py and FourPhonon, phonon Boltzmann transport with three-phonon scattering and randomly sampled four-phonon processes, after a fit of force constants to given forces (48 atoms, 81 three-phonon q-points): 10 min on 16 vCPUs (AMD EPYC).", "Together these used 6.3 vCPU-hours."]}}